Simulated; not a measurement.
{"formula": "Rb2MnP4O12", "space_group": "P2_1/c", "property": "altermagnetism and spin splitting", "method": {"name": "r²SCAN+U (U = 1.7 eV on Mn)", "program": "dft", "known_error": "Its classing of a given order agreed with a second analysis for all 137 antiferromagnets in our tests, so it is as sure as the calculated order and structure."}, "notes": ["These values belong to the calculated collinear order, which may well not be the real one, and another order would have others.", "The remaining notes are on the crystal's structure and ground state.", "In our tests on oxides of divalent Mn or Ni, the gap in r²SCAN with a U was mostly too narrow, by up to 1.8 eV.", "r²SCAN+U can choose the wrong magnetic order, or give one to a crystal that really has none."], "caution": "The crystal's structure or ground state is in some doubt; see the notes after the results.", "structure": {"cell": {"a": 7.83, "b": 13.077, "c": 12.321, "beta": 116.11}, "sites": [["Rb", "4e", 0.0614, 0.118, 0.1364], ["Rb", "4e", 0.4335, 0.1366, 0.8393], ["Mn", "4e", 0.244, 0.1498, 0.483], ["P", "4e", 0.0799, 0.5899, 0.9125], ["P", "4e", 0.117, 0.6858, 0.7039], ["P", "4e", 0.4271, 0.6679, 0.3393], ["P", "4e", 0.4462, 0.5676, 0.1283], ["O", "4e", 0.0572, 0.2487, 0.3389], ["O", "4e", 0.0708, 0.0207, 0.382], ["O", "4e", 0.0964, 0.1436, 0.6002], ["O", "4e", 0.1231, 0.5993, 0.6283], ["O", "4e", 0.1709, 0.6523, 0.84], ["O", "4e", 0.2381, 0.6117, 0.0466], ["O", "4e", 0.3027, 0.7455, 0.2326], ["O", "4e", 0.3245, 0.6257, 0.4051], ["O", "4e", 0.382, 0.2163, 0.091], ["O", "4e", 0.4098, 0.1402, 0.3764], ["O", "4e", 0.4551, 0.0435, 0.606], ["O", "4e", 0.4528, 0.5755, 0.2603]], "relaxed_in": "r²SCAN+U (U = 1.7 eV on Mn)", "starting_structure": "a calculated one from the Materials Project"}, "values": {"is_altermagnet": false, "largest_spin_moment_within_a_sphere_μB": 4.3, "best_other_order_less_best_altermagnet_meV_per_magnetic_atom": -0.9}, "ground_state": {"method": "r²SCAN+U", "program": "dft", "energy_above_hull_meV_per_atom": 0, "magnetic_order": "antiferromagnetic", "kind_of_order_is_decided_in_this_method": false}, "notes_on_the_results": {"notes": ["In the calculated order, spins are opposed in all of the Mn–Mn pairs at 5.49 Å and in all at 5.62 Å. The real crystal's pattern can be another.", "It isn't an altermagnet, since an inversion takes one spin's atoms to the other's, which makes the two spins' bands the same at every k-point. Of the orders that were searched, the best altermagnet lies 0.9 meV per Mn higher. That compares the best order of each sort on the structure and k-points of the search's rougher runs, and so leaves out what each gains by relaxing.", "The remaining notes are on the crystal's structure and ground state.", "The magnetic order is undecided, since the lowest states are too close to rank with confidence.", "The gap depends on the order: in r²SCAN+U and on the same k-points, another state, with a net moment of 2.5 μB per formula unit, has a gap that is 0.08 eV narrower."]}}